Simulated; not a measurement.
{"formula": "C11H16Cl2N2OPd", "space_group": "C2", "property": "orbital make-up of the electronic states", "method": {"name": "r²SCAN+rVV10, with Löwdin's projections of the states", "program": "our DFT code", "known_error": "In our tests on 61 crystals, our DFT code and VASP agreed within 0.05 eV on a centre and 1 point on a share nine times in ten, but another choice of orbitals often changes a share by 10 to 60% of itself, and typically moves a centre by 0.1 eV, or by 0.3 for an early metal's d and 0.7 for a metal's p."}, "notes": ["Our DFT code projects the states on free atoms' orbitals, made orthogonal by Löwdin's method, and our own script averages over energy, so counts and shares are approximate.", "A shell's centre is the mean energy of the middle 80% of its filled states, over all its element's atoms, and its marks are the means around their 10% and 90% points. Its count includes its share of the bonds, so a formally empty shell has one too.", "Energies are from the valence-band top, and states are counted down to −12 eV. A shell may have gaps between its marks, so its centre is a mean and needn't be a level. Weight in a distant band can pull a mark far out, and the centre too.", "The shares of the highest filled and the lowest empty state are means over any states that are degenerate with them. Those within 0.3 eV can differ, since a flatter band nearby can outweigh that state.", "The rest of the states lies in shells that aren't named, such as most elements' outer s, or in no orbital, as between the atoms. Most metals' empty p shells aren't projected on, so their neighbours' counts and shares take in part of that weight.", "The remaining notes are on the crystal's structure and ground state.", "In a crystal of molecules, the gap in r²SCAN+rVV10 was typically 35 to 45% narrower than by G₀W₀ in our tests."], "caution": "Some of these results are doubtful; see the notes after them.", "structure": {"cell": {"a": 7.956, "b": 18.548, "c": 8.896, "beta": 100.46}, "sites": [["N", "4c", 0.1775, 0, 0.3365], ["N", "4c", 0.2368, 0.1407, 0.3858], ["H", "4c", -0.0186, 0.0501, 0.1765], ["H", "4c", 0.0424, 0.3427, 0.3759], ["H", "4c", 0.022, 0.339, 0.8235], ["H", "4c", 0.0127, 0.8837, 0.1776], ["H", "4c", 0.0583, 0.5307, 0.8417], ["H", "4c", 0.063, 0.4657, 0.6164], ["H", "4c", 0.0761, 0.9672, 0.3455], ["H", "4c", 0.0942, 0.2723, 0.7085], ["H", "4c", 0.1073, 0.7976, 0.1698], ["H", "4c", 0.1221, 0.4478, 0.9363], ["H", "4c", 0.1389, 0.8112, 0.6507], ["H", "4c", 0.1616, 0.8698, 0.0573], ["H", "4c", 0.1739, 0.7182, 0.4546], ["H", "4c", 0.1797, 0.153, 0.0039], ["H", "4c", 0.2116, 0.7773, 0.9274], ["H", "4c", 0.2409, 0.8642, 0.4068], ["Pd", "4c", 0.2261, 0.0591, 0.5332], ["C", "4c", 0.0648, 0.3297, 0.7149], ["C", "4c", 0.1212, 0.0481, 0.2021], ["C", "4c", 0.1311, 0.8556, 0.1684], ["C", "4c", 0.1544, 0.4877, 0.8564], ["C", "4c", 0.1771, 0.4557, 0.7022], ["C", "4c", 0.1853, 0.7578, 0.6857], ["C", "4c", 0.1938, 0.1225, 0.2373], ["C", "4c", 0.2049, 0.7074, 0.576], ["C", "4c", 0.2108, 0.1705, 0.1219], ["C", "4c", 0.2214, 0.3752, 0.7039], ["C", "4c", 0.2272, 0.7391, 0.8391], ["O", "4c", 0.1798, 0.0157, 0.0798], ["Cl", "4c", 0.2171, 0.956, 0.6779], ["Cl", "4c", 0.212, 0.6303, 0.2513]], "relaxed_in": "r²SCAN+rVV10", "starting_structure": "a measured one from the Crystallography Open Database"}, "values": {"filled_shells": {"N 2p": {"electrons_per_atom": 3.6, "centre_eV": -5.73, "lower_mark_eV": -10.0, "upper_mark_eV": -2.1}, "H 1s": {"electrons_per_atom": 0.7, "centre_eV": -5.38, "lower_mark_eV": -9.8, "upper_mark_eV": -2.6}, "Pd 4d": {"electrons_per_atom": 8.7, "centre_eV": -1.63, "lower_mark_eV": -4.6, "upper_mark_eV": -0.2}, "C 2p": {"electrons_per_atom": 2.8, "centre_eV": -5.1, "lower_mark_eV": -9.3, "upper_mark_eV": -2.1}, "O 2p": {"electrons_per_atom": 4.4, "centre_eV": -4.02, "lower_mark_eV": -8.9, "upper_mark_eV": -1.2}, "Cl 3p": {"electrons_per_atom": 5.5, "centre_eV": -1.81, "lower_mark_eV": -3.5, "upper_mark_eV": -0.4}}, "shares_within_0.3_eV_of_the_valence_band_top_percent": {"Pd 4d": 71, "Cl 3p": 10, "N 2p": 6, "C 2p": 2, "H 1s": 1, "the rest": 10}, "shares_within_0.3_eV_of_the_conduction_band_bottom_percent": {"Pd 4d": 44, "Cl 3p": 22, "N 2p": 17, "C 2p": 5, "H 1s": 1, "O 2p": 1, "the rest": 10}, "shares_of_the_highest_filled_state_percent": {"Pd 4d": 75, "Cl 3p": 7, "N 2p": 6, "C 2p": 1, "the rest": 10}, "shares_of_the_lowest_empty_state_percent": {"Pd 4d": 43, "Cl 3p": 20, "N 2p": 16, "C 2p": 6, "H 1s": 2, "O 2p": 1, "the rest": 12}}, "ground_state": {"method": "r²SCAN+rVV10", "program": "our DFT code", "energy_above_hull_meV_per_atom": 193, "magnetic_order": "none"}, "notes_on_the_results": {"notes": ["What a shell has below the lowest energy that is counted, as in the 2s bands of N, O and F, is left out, so its count can be short. That limit may run through a band here, so the marks and centres of N 2p may depend on it.", "The remaining notes are on the crystal's structure and ground state.", "Its volume ends 6% smaller than in the measured structure from which it began. The calculation leaves out thermal and zero-point expansion."]}, "run_times": {"this_property": ["Our DFT code, r²SCAN+rVV10 single point with density of states (66 atoms, 48 k-points, 448-point k-mesh for the density of states): 7.9 min on 16 vCPUs (Intel Xeon)."]}}